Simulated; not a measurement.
{"material": "Hf₂Ni on H-terminated diamond(001)", "family": "contacts to diamond", "design": {"semiconductor": "diamond", "face": "(001)", "contact": "Hf2Ni", "termination": "H"}, "name": "Hf₂Ni on H-terminated diamond(001)", "semiconductor": "diamond", "semiconductor_face": "(001)", "contact": "Hf2Ni", "contact_structure": "relaxed from COD 1524523", "contact_space_group": "I4/mcm", "spin": "none, so any magnetic order is left out", "terminating_element": "H", "segregated_element": null, "method": "Periodic cells of alternating semiconductor and contact, each with two interfaces and its own orientation of the contact, which takes the strain. The learned potential PET-MAD chose each cell's endings and arrangement. Our DFT code then relaxed all but the semiconductor's middle in r²SCAN (PAW, 480 eV). A barrier joins r²SCAN's Fermi level to the bulk's HSE06 band edges through the electrostatic potential in that middle, with spin–orbit coupling in the valence edge. It and the interface energy are means of the cell's two interfaces. The interface energy is against the bulk semiconductor and the strained contact, whose strain energy is the learned potential's, at the chemical potentials given, which are in the middle of any range that is left free, and against the pure element for any added atoms. That with no reservoir has each cell at the potentials that favour it least, of those that the two crystals allow. A relaxation has settled once its forces are under 0.12 eV/Å and the next step promises under 0.03 eV, or once they are under 0.35 eV/Å and two steps have gained under 0.03 eV.", "check_against_measurements": {"summary": "This method failed its comparison with measurements on such contacts. Against published hole barriers of 38 contacts on bare or terminated diamond, it was 0.62 eV off (root mean square), and 0.31 eV too high on average. The difference between two contacts or terminations was 0.66 eV off, which ties with the 0.67 eV of predicting none. Compounds and interface energies are unchecked. That comparison came before terminated faces were made to keep their order, and a rerun of most of those cases was no better. The calculated gap is 5.30 eV, against a measured 5.47 (as quoted by Baumann and Nemanich, Journal of Applied Physics 83, 2072, 1998). So these values are this method's, and aren't known to be a real contact's.", "properties": {}}, "notes": ["every interface is clean and at 0 K; the search lets the outer 3 to 4 Å of each crystal mix, which for a reactive metal can take up most or all of the contact, as that may be only 11 Å thick", "the search is short and can miss the lowest arrangement, and the barriers have no image lowering or band bending", "the k-mesh is shifted to leave out the zone's centre, so states at a band's very edge aren't sampled; a negative barrier means that the Fermi level lies in the band, and its size is rough", "VASP supplied the band edges' small steps from the k-mesh to the true extrema, and the spin–orbit shift", "each face has one terminating atom for each of its outer atoms, and the search favoured arrangements that keep that layer on it under the contact"], "electron_barrier_eV": 4.08, "hole_barrier_eV": 1.22, "hse06_band_gap_eV": 5.3, "interface_energy_J_per_m2": 2.11, "interface_energy_with_no_reservoir_J_per_m2": 2.11, "values_are": "means over the cells", "cells_without_a_result": 0, "barrier_standard_error_eV": 0.1, "barrier_standard_error_is": "from the 0.14 eV by which such a contact's cells usually scatter", "chemical_potentials_against_the_elements_eV": {"C": 0.0, "Hf": -0.24, "Ni": -0.48}, "cells": [{"contact_face": "(101)", "contact_strains_percent": [-0.2, -3.4], "area_angstrom2": 50.7, "formula": "C160H16Hf28Ni14", "electron_barrier_eV": 4.04, "hole_barrier_eV": 1.25, "interface_energy_J_per_m2": 2.08, "k_mesh": [6, 4, 1], "largest_force_eV_per_angstrom": 0.189, "relaxation_settled": true, "thickest_mixed_layer_angstrom": 0.0, "contact_atoms": 42, "contact_atoms_over_3.6_angstrom_from_the_semiconductors": 40, "structure_from_the_learned_potential": {"lattice_angstrom": [[-5.035, 0.0, 0.0], [-2.518, -10.071, 0.0], [1.146, -1.047, 36.418]], "species": ["Hf", "Hf", "Ni", "Ni", "Hf", "Hf", "Hf", "Hf", "Ni", "Ni", "Hf", "Hf", "H", "H", "H", "H", "H", "H", "H", "H", "C", "C", "C", "C", "C", "C", "C", "C", "C", "C", "C", "C", "C", "C", "C", "C", "C", "C", "C", "C", "C", "C", "C", "C", "C", "C", "C", "C", "C", "C", "C", "C", "C", "C", "C", "C", "C", "C", "C", "C", "C", "C", "C", "C", "C", "C", "C", "C", "C", "C", "C", "C", "C", "C", "C", "C", "C", "C", "C", "C", "C", "C", "C", "C", "C", "C", "C", "C", "C", "C", "C", "C", "C", "C", "C", "C", "C", "C", "C", "C", "C", "C", "C", "C", "C", "C", "C", "C", "C", "C", "C", "C", "C", "C", "C", "C", "C", "C", "C", "C", "C", "C", "C", "C", "C", "C", "C", "C", "C", "C", "C", "C", "C", "C", "C", "C", "C", "C", "C", "C", "C", "C", "C", "C", "C", "C", "C", "C", "C", "C", "C", "C", "C", "C", "C", "C", "C", "C", "C", "C", "C", "C", "C", "C", "C", "C", "C", "C", "C", "C", "C", "C", "C", "C", "C", "C", "C", "C", "C", "C", "H", "H", "H", "H", "H", "H", "H", "H", "Hf", "Hf", "Ni", "Ni", "Hf", "Hf", "Hf", "Hf", "Ni", "Ni", "Hf", "Hf", "Hf", "Hf", "Ni", "Ni", "Hf", "Hf", "Hf", "Hf", "Ni", "Ni", "Hf", "Hf", "Hf", "Hf", "Ni", "Ni", "Hf", "Hf"], "cartesian_positions_angstrom": [[-3.768, -9.823, -13.984], [-2.508, -4.792, -13.981], [-6.26, -9.085, -13.633], [-5.001, -4.05, -13.635], [-5.025, -6.756, -13.329], [-3.758, -1.722, -13.33], [-2.575, -7.466, -11.983], [-1.307, -2.431, -11.99], [-2.63, -10.139, -11.682], [-1.36, -5.1, -11.67], [-5.15, -9.458, -11.36], [-3.873, -4.402, -11.363], [-1.262, -5.022, -8.951], [-3.742, -10.075, -8.941], [-3.769, -7.565, -8.945], [-6.323, -10.052, -8.946], [-1.266, -2.543, -8.955], [-3.762, -5.076, -8.929], [-6.294, -7.569, -8.946], [-3.786, -2.502, -8.946], [-3.776, -4.584, -7.93], [-1.262, -4.595, -7.942], [-3.773, -9.624, -7.935], [-6.286, -9.619, -7.928], [-6.288, -8.009, -7.937], [-3.773, -8.007, -7.937], [-3.782, -2.963, -7.947], [-1.263, -2.975, -7.941], [-2.516, -4.949, -7.129], [-5.037, -4.942, -7.131], [-5.032, -7.644, -7.128], [-5.043, -2.611, -7.129], [-2.52, -2.616, -7.132], [-5.029, -9.981, -7.126], [-2.515, -9.982, -7.132], [-2.511, -7.648, -7.128], [-5.037, -1.26, -6.317], [-2.518, -1.264, -6.321], [-5.031, -6.291, -6.317], [-2.517, -6.299, -6.313], [-5.037, -3.778, -6.14], [-2.523, -3.783, -6.143], [-5.035, -8.809, -6.143], [-2.512, -8.816, -6.145], [-1.26, -1.261, -5.391], [-6.291, -6.291, -5.389], [-3.775, -6.293, -5.389], [-3.776, -1.259, -5.391], [-3.773, -8.813, -5.294], [-1.262, -3.779, -5.294], [-3.779, -3.774, -5.291], [-6.292, -8.811, -5.298], [-1.257, -2.509, -4.449], [-3.778, -7.545, -4.45], [-3.776, -5.043, -4.449], [-6.295, -7.545, -4.45], [-1.26, -0.012, -4.451], [-3.778, -2.507, -4.445], [-6.295, -5.044, -4.446], [-3.776, -0.005, -4.45], [-5.036, -10.071, -3.561], [-5.036, -7.553, -3.561], [-5.036, -5.036, -3.561], [-2.518, -10.071, -3.561], [-2.518, -7.553, -3.561], [-2.518, -5.036, -3.561], [-2.518, -2.518, -3.561], [-5.036, -2.518, -3.561], [-5.036, -8.812, -2.67], [-5.036, -6.294, -2.67], [-5.036, -3.777, -2.67], [-2.518, -8.812, -2.67], [-2.518, -6.294, -2.67], [-2.518, -3.777, -2.67], [-2.518, -1.259, -2.67], [-5.036, -1.259, -2.67], [-1.259, -1.259, -1.78], [-3.777, -8.812, -1.78], [-3.777, -6.294, -1.78], [-3.777, -1.259, -1.78], [-6.294, -8.812, -1.78], [-6.294, -6.294, -1.78], [-1.259, -3.777, -1.78], [-3.777, -3.777, -1.78], [-3.777, -10.071, -0.89], [-3.777, -7.553, -0.89], [-3.777, -5.036, -0.89], [-3.777, 0.0, -0.89], [-6.294, -7.553, -0.89], [-6.294, -5.036, -0.89], [-1.259, -2.518, -0.89], [-3.777, -2.518, -0.89], [-5.036, -2.518, 0.0], [-2.518, -10.071, 0.0], [-2.518, -7.553, 0.0], [-2.518, -2.518, 0.0], [-5.036, -10.071, 0.0], [-5.036, -7.553, 0.0], [-5.036, -5.036, 0.0], [-2.518, -5.036, 0.0], [-5.036, -1.259, 0.89], [-2.518, -8.812, 0.89], [-2.518, -6.294, 0.89], [-2.518, -1.259, 0.89], [-5.036, -8.812, 0.89], [-5.036, -6.294, 0.89], [-5.036, -3.777, 0.89], [-2.518, -3.777, 0.89], [-3.777, -3.777, 1.78], [-3.777, -1.259, 1.78], [-6.294, -8.812, 1.78], [-1.259, -3.777, 1.78], [-1.259, -1.259, 1.78], [-3.777, -8.812, 1.78], [-3.777, -6.294, 1.78], [-6.294, -6.294, 1.78], [-3.777, -2.518, 2.67], [-6.294, -10.071, 2.67], [-6.294, -7.553, 2.67], [-1.259, -2.518, 2.67], [-3.777, -10.071, 2.67], [-3.777, -7.553, 2.67], [-3.777, -5.036, 2.67], [-1.259, -5.036, 2.67], [-2.518, -5.036, 3.561], [-2.518, -2.518, 3.561], [-5.036, -10.071, 3.561], [-5.036, -5.036, 3.561], [-5.036, -2.518, 3.561], [-2.518, -10.071, 3.561], [-2.518, -7.553, 3.561], [-5.036, -7.553, 3.561], [-2.52, -3.79, 4.448], [-5.032, -1.244, 4.448], [-2.518, -1.245, 4.446], [-2.516, -8.827, 4.448], [-5.039, -6.282, 4.449], [-5.031, -8.827, 4.447], [-5.038, -3.79, 4.45], [-2.523, -6.28, 4.451], [-1.263, -3.791, 5.337], [-1.258, -1.243, 5.332], [-6.298, -6.282, 5.339], [-3.775, -1.247, 5.338], [-3.777, -3.793, 5.336], [-6.291, -8.825, 5.333], [-3.782, -6.28, 5.339], [-3.774, -8.827, 5.339], [-1.26, -2.516, 6.174], [-6.297, -7.556, 6.176], [-3.777, -2.521, 6.176], [-3.779, -7.553, 6.176], [-1.265, -5.035, 6.28], [-1.258, -0.003, 6.283], [-3.772, 0.002, 6.28], [-3.785, -5.036, 6.281], [-5.037, -2.517, 7.032], [-2.519, -2.523, 7.03], [-2.52, -7.558, 7.026], [-5.038, -7.557, 7.026], [-2.525, -5.036, 7.209], [-2.515, -0.004, 7.214], [-5.042, -5.036, 7.209], [0.003, -0.002, 7.207], [-2.519, -8.723, 8.015], [-5.036, -1.35, 8.02], [-2.518, -6.391, 8.016], [-2.522, -3.686, 8.021], [-5.04, -6.389, 8.018], [-5.038, -8.723, 8.016], [-2.515, -1.359, 8.019], [-5.041, -3.684, 8.021], [-6.296, -6.752, 8.83], [-3.779, -3.333, 8.831], [-3.776, -1.716, 8.821], [-1.266, -3.322, 8.829], [-3.778, -8.365, 8.819], [-3.778, -6.747, 8.824], [-1.256, -1.706, 8.831], [-6.296, -8.37, 8.823], [-3.765, -1.221, 9.816], [-3.776, -3.808, 9.828], [-3.782, -8.83, 9.815], [-1.266, -1.274, 9.837], [-6.295, -8.826, 9.824], [-6.303, -6.281, 9.831], [-3.769, -6.288, 9.827], [-1.269, -3.756, 9.841], [-3.872, -2.344, 12.17], [-5.147, -7.37, 12.183], [-3.856, -5.068, 12.476], [-2.6, -0.029, 12.512], [-1.333, -4.428, 12.809], [-2.599, -9.463, 12.838], [-1.385, -1.828, 14.124], [-2.65, -6.854, 14.127], [-5.191, -6.171, 14.457], [-3.93, -1.14, 14.462], [-3.876, -3.809, 14.755], [-5.137, -8.837, 14.768], [-2.655, -9.512, 16.216], [-1.395, -4.475, 16.214], [-5.148, -2.14, 16.549], [-6.41, -7.17, 16.552], [-2.636, -1.428, 16.899], [-3.897, -6.462, 16.9], [-5.159, -8.872, 18.268], [-3.9, -3.836, 18.268], [-1.379, -3.116, 18.621], [-2.638, -8.151, 18.622], [-5.127, -0.769, 18.945], [-6.387, -5.804, 18.945], [-2.64, -1.436, 20.363], [-3.901, -6.47, 20.363], [-2.616, -4.131, 20.674], [-3.876, -9.165, 20.673], [-5.138, -3.423, 21.046], [-6.399, -8.456, 21.048]]}, "structure_relaxed_in_r2scan": {"lattice_angstrom": [[-5.035, 0.0, 0.0], [-2.518, -10.071, 0.0], [1.172, -1.031, 36.71]], "species": ["Hf", "Hf", "Ni", "Ni", "Hf", "Hf", "Hf", "Hf", "Ni", "Ni", "Hf", "Hf", "H", "H", "H", "H", "H", "H", "H", "H", "C", "C", "C", "C", "C", "C", "C", "C", "C", "C", "C", "C", "C", "C", "C", "C", "C", "C", "C", "C", "C", "C", "C", "C", "C", "C", "C", "C", "C", "C", "C", "C", "C", "C", "C", "C", "C", "C", "C", "C", "C", "C", "C", "C", "C", "C", "C", "C", "C", "C", "C", "C", "C", "C", "C", "C", "C", "C", "C", "C", "C", "C", "C", "C", "C", "C", "C", "C", "C", "C", "C", "C", "C", "C", "C", "C", "C", "C", "C", "C", "C", "C", "C", "C", "C", "C", "C", "C", "C", "C", "C", "C", "C", "C", "C", "C", "C", "C", "C", "C", "C", "C", "C", "C", "C", "C", "C", "C", "C", "C", "C", "C", "C", "C", "C", "C", "C", "C", "C", "C", "C", "C", "C", "C", "C", "C", "C", "C", "C", "C", "C", "C", "C", "C", "C", "C", "C", "C", "C", "C", "C", "C", "C", "C", "C", "C", "C", "C", "C", "C", "C", "C", "C", "C", "C", "C", "C", "C", "C", "C", "H", "H", "H", "H", "H", "H", "H", "H", "Hf", "Hf", "Ni", "Ni", "Hf", "Hf", "Hf", "Hf", "Ni", "Ni", "Hf", "Hf", "Hf", "Hf", "Ni", "Ni", "Hf", "Hf", "Hf", "Hf", "Ni", "Ni", "Hf", "Hf", "Hf", "Hf", "Ni", "Ni", "Hf", "Hf"], "cartesian_positions_angstrom": [[-3.775, -9.799, -14.161], [-2.514, -4.765, -14.155], [-6.261, -9.061, -13.799], [-5.0, -4.023, -13.792], [-5.018, -6.735, -13.531], [-3.757, -1.702, -13.531], [-2.568, -7.457, -12.169], [-1.306, -2.427, -12.159], [-2.613, -10.107, -11.848], [-1.344, -5.07, -11.834], [-5.175, -9.496, -11.518], [-3.905, -4.459, -11.507], [-1.263, -5.009, -8.95], [-3.755, -10.054, -8.952], [-3.774, -7.575, -8.958], [-6.311, -10.057, -8.947], [-1.257, -2.547, -8.951], [-3.771, -5.045, -8.938], [-6.293, -7.566, -8.956], [-3.781, -2.529, -8.949], [-3.776, -4.587, -7.933], [-1.26, -4.59, -7.938], [-3.776, -9.622, -7.942], [-6.289, -9.62, -7.936], [-6.291, -7.999, -7.949], [-3.776, -8.002, -7.947], [-3.78, -2.964, -7.941], [-1.259, -2.97, -7.94], [-2.516, -4.953, -7.129], [-5.038, -4.948, -7.13], [-5.034, -7.645, -7.135], [-5.039, -2.606, -7.131], [-2.518, -2.609, -7.133], [-5.03, -9.978, -7.129], [-2.517, -9.98, -7.132], [-2.515, -7.649, -7.137], [-5.034, -1.256, -6.321], [-2.518, -1.259, -6.323], [-5.035, -6.298, -6.323], [-2.518, -6.302, -6.322], [-5.034, -3.776, -6.143], [-2.52, -3.78, -6.144], [-5.035, -8.81, -6.14], [-2.516, -8.813, -6.141], [-1.26, -1.261, -5.395], [-6.294, -6.294, -5.394], [-3.776, -6.296, -5.394], [-3.775, -1.259, -5.393], [-3.775, -8.814, -5.291], [-1.259, -3.778, -5.294], [-3.776, -3.777, -5.292], [-6.294, -8.811, -5.29], [-1.259, -2.51, -4.451], [-3.777, -7.545, -4.451], [-3.777, -5.046, -4.45], [-6.294, -7.543, -4.45], [-1.259, -0.011, -4.45], [-3.777, -2.51, -4.45], [-6.294, -5.045, -4.45], [-3.777, -0.009, -4.45], [-5.036, -10.071, -3.561], [-5.036, -7.553, -3.561], [-5.036, -5.036, -3.561], [-2.518, -10.071, -3.561], [-2.518, -7.553, -3.561], [-2.518, -5.036, -3.561], [-2.518, -2.518, -3.561], [-5.036, -2.518, -3.561], [-5.036, -8.812, -2.67], [-5.036, -6.294, -2.67], [-5.036, -3.777, -2.67], [-2.518, -8.812, -2.67], [-2.518, -6.294, -2.67], [-2.518, -3.777, -2.67], [-2.518, -1.259, -2.67], [-5.036, -1.259, -2.67], [-1.259, -1.259, -1.78], [-3.777, -8.812, -1.78], [-3.777, -6.294, -1.78], [-3.777, -1.259, -1.78], [-6.294, -8.812, -1.78], [-6.294, -6.294, -1.78], [-1.259, -3.777, -1.78], [-3.777, -3.777, -1.78], [-3.777, -10.071, -0.89], [-3.777, -7.553, -0.89], [-3.777, -5.036, -0.89], [-3.777, 0.0, -0.89], [-6.294, -7.553, -0.89], [-6.294, -5.036, -0.89], [-1.259, -2.518, -0.89], [-3.777, -2.518, -0.89], [-5.036, -2.518, 0.0], [-2.518, -10.071, 0.0], [-2.518, -7.553, 0.0], [-2.518, -2.518, 0.0], [-5.036, -10.071, 0.0], [-5.036, -7.553, 0.0], [-5.036, -5.036, 0.0], [-2.518, -5.036, 0.0], [-5.036, -1.259, 0.89], [-2.518, -8.812, 0.89], [-2.518, -6.294, 0.89], [-2.518, -1.259, 0.89], [-5.036, -8.812, 0.89], [-5.036, -6.294, 0.89], [-5.036, -3.777, 0.89], [-2.518, -3.777, 0.89], [-3.777, -3.777, 1.78], [-3.777, -1.259, 1.78], [-6.294, -8.812, 1.78], [-1.259, -3.777, 1.78], [-1.259, -1.259, 1.78], [-3.777, -8.812, 1.78], [-3.777, -6.294, 1.78], [-6.294, -6.294, 1.78], [-3.777, -2.518, 2.67], [-6.294, -10.071, 2.67], [-6.294, -7.553, 2.67], [-1.259, -2.518, 2.67], [-3.777, -10.071, 2.67], [-3.777, -7.553, 2.67], [-3.777, -5.036, 2.67], [-1.259, -5.036, 2.67], [-2.518, -5.036, 3.561], [-2.518, -2.518, 3.561], [-5.036, -10.071, 3.561], [-5.036, -5.036, 3.561], [-5.036, -2.518, 3.561], [-2.518, -10.071, 3.561], [-2.518, -7.553, 3.561], [-5.036, -7.553, 3.561], [-2.518, -3.79, 4.45], [-5.035, -1.245, 4.45], [-2.518, -1.245, 4.45], [-2.519, -8.826, 4.45], [-5.037, -6.28, 4.451], [-5.034, -8.826, 4.451], [-5.037, -3.79, 4.451], [-2.518, -6.28, 4.451], [-1.26, -3.792, 5.341], [-1.258, -1.246, 5.34], [-6.295, -6.281, 5.341], [-3.776, -1.245, 5.34], [-3.777, -3.791, 5.339], [-6.294, -8.824, 5.339], [-3.778, -6.281, 5.339], [-3.776, -8.827, 5.342], [-1.259, -2.518, 6.179], [-6.295, -7.553, 6.179], [-3.778, -2.518, 6.176], [-3.777, -7.553, 6.177], [-1.262, -5.036, 6.289], [-1.259, -0.002, 6.287], [-3.776, 0.002, 6.285], [-3.779, -5.036, 6.286], [-5.035, -2.518, 7.03], [-2.52, -2.519, 7.029], [-2.519, -7.554, 7.03], [-5.036, -7.554, 7.028], [-2.521, -5.034, 7.215], [-2.518, -0.002, 7.214], [-5.037, -5.036, 7.214], [0.002, -0.002, 7.214], [-2.518, -8.723, 8.021], [-5.038, -1.35, 8.023], [-2.519, -6.385, 8.02], [-2.518, -3.686, 8.024], [-5.037, -6.385, 8.02], [-5.037, -8.723, 8.019], [-2.516, -1.351, 8.022], [-5.038, -3.687, 8.023], [-6.295, -6.743, 8.83], [-3.779, -3.331, 8.83], [-3.777, -1.709, 8.828], [-1.26, -3.331, 8.834], [-3.779, -8.364, 8.826], [-3.779, -6.743, 8.829], [-1.259, -1.71, 8.832], [-6.294, -8.364, 8.827], [-3.771, -1.247, 9.833], [-3.778, -3.786, 9.833], [-3.782, -8.805, 9.833], [-1.265, -1.284, 9.841], [-6.292, -8.807, 9.834], [-6.3, -6.3, 9.837], [-3.772, -6.3, 9.836], [-1.259, -3.76, 9.845], [-3.87, -2.354, 12.293], [-5.134, -7.388, 12.3], [-3.911, -5.104, 12.614], [-2.653, -0.069, 12.615], [-1.368, -4.446, 12.947], [-2.627, -9.481, 12.95], [-1.412, -1.851, 14.27], [-2.672, -6.886, 14.273], [-5.211, -6.181, 14.575], [-3.953, -1.146, 14.575], [-3.912, -3.817, 14.894], [-5.172, -8.853, 14.895], [-2.672, -9.53, 16.325], [-1.412, -4.494, 16.325], [-5.146, -2.152, 16.673], [-6.405, -7.187, 16.674], [-2.638, -1.407, 17.02], [-3.896, -6.442, 17.021], [-5.154, -8.865, 18.38], [-3.894, -3.829, 18.381], [-1.371, -3.105, 18.736], [-2.631, -8.14, 18.736], [-5.118, -0.756, 19.064], [-6.375, -5.792, 19.065], [-2.642, -1.425, 20.468], [-3.9, -6.459, 20.47], [-2.594, -4.13, 20.781], [-3.854, -9.164, 20.779], [-5.11, -3.404, 21.164], [-6.369, -8.437, 21.164]]}}, {"contact_face": "(310)", "contact_strains_percent": [-0.1, -3.8], "area_angstrom2": 50.7, "formula": "C160H16Hf24Ni12", "electron_barrier_eV": 4.12, "hole_barrier_eV": 1.18, "interface_energy_J_per_m2": 2.15, "k_mesh": [6, 4, 1], "largest_force_eV_per_angstrom": 0.319, "relaxation_settled": true, "thickest_mixed_layer_angstrom": 0.0, "contact_atoms": 36, "contact_atoms_over_3.6_angstrom_from_the_semiconductors": 35, "structure_from_the_learned_potential": {"lattice_angstrom": [[-5.035, 0.0, 0.0], [-2.518, -10.071, 0.0], [0.112, -2.698, 34.42]], "species": ["Hf", "Hf", "Ni", "Ni", "Hf", "Hf", "Hf", "Hf", "Ni", "Ni", "Hf", "Hf", "H", "H", "H", "H", "H", "H", "H", "H", "C", "C", "C", "C", "C", "C", "C", "C", "C", "C", "C", "C", "C", "C", "C", "C", "C", "C", "C", "C", "C", "C", "C", "C", "C", "C", "C", "C", "C", "C", "C", "C", "C", "C", "C", "C", "C", "C", "C", "C", "C", "C", "C", "C", "C", "C", "C", "C", "C", "C", "C", "C", "C", "C", "C", "C", "C", "C", "C", "C", "C", "C", "C", "C", "C", "C", "C", "C", "C", "C", "C", "C", "C", "C", "C", "C", "C", "C", "C", "C", "C", "C", "C", "C", "C", "C", "C", "C", "C", "C", "C", "C", "C", "C", "C", "C", "C", "C", "C", "C", "C", "C", "C", "C", "C", "C", "C", "C", "C", "C", "C", "C", "C", "C", "C", "C", "C", "C", "C", "C", "C", "C", "C", "C", "C", "C", "C", "C", "C", "C", "C", "C", "C", "C", "C", "C", "C", "C", "C", "C", "C", "C", "C", "C", "C", "C", "C", "C", "C", "C", "C", "C", "C", "C", "C", "C", "C", "C", "C", "C", "H", "H", "H", "H", "H", "H", "H", "H", "Hf", "Hf", "Ni", "Ni", "Hf", "Hf", "Hf", "Hf", "Ni", "Ni", "Hf", "Hf", "Hf", "Hf", "Ni", "Ni", "Hf", "Hf", "Hf", "Hf", "Ni", "Ni", "Hf", "Hf"], "cartesian_positions_angstrom": [[-3.859, -6.76, -13.992], [-3.856, -10.064, -13.936], [-5.12, -2.424, -13.725], [-2.599, -2.425, -13.726], [-6.376, -4.826, -13.463], [-6.374, -8.178, -13.316], [-3.858, -0.71, -12.111], [-3.86, -4.077, -12.049], [-2.546, -6.381, -11.68], [-5.177, -6.385, -11.684], [-1.341, -2.224, -11.507], [-3.856, -8.66, -11.414], [-6.284, -5.018, -8.951], [-6.29, -10.052, -8.945], [-3.755, -5.025, -8.951], [-3.781, -2.544, -8.944], [-1.247, -2.524, -8.95], [-3.762, -7.538, -8.932], [-6.283, -7.568, -8.945], [-1.246, -0.011, -8.937], [-1.245, -4.591, -7.944], [-3.762, -4.59, -7.944], [-6.291, -9.618, -7.935], [-3.774, -2.976, -7.941], [-3.767, -8.006, -7.93], [-6.284, -8.002, -7.939], [-3.772, -9.622, -7.933], [-1.255, -2.976, -7.936], [-5.021, -4.944, -7.132], [-2.503, -4.943, -7.133], [-2.512, -9.983, -7.131], [-2.505, -7.65, -7.127], [-5.033, -9.978, -7.129], [-5.031, -2.614, -7.13], [-2.516, -2.616, -7.13], [-5.027, -7.649, -7.125], [-2.515, -6.296, -6.321], [-5.032, -6.294, -6.316], [-2.516, -1.262, -6.316], [-5.034, -1.263, -6.316], [-5.034, -3.782, -6.142], [-2.512, -3.781, -6.142], [-2.514, -8.817, -6.142], [-5.033, -8.816, -6.138], [-3.771, -6.291, -5.389], [-3.777, -1.263, -5.386], [-6.292, -6.294, -5.39], [-1.256, -1.265, -5.386], [-1.256, -3.78, -5.289], [-3.773, -3.777, -5.295], [-6.291, -8.808, -5.294], [-3.774, -8.812, -5.293], [-1.259, -2.514, -4.445], [-3.775, -7.543, -4.45], [-6.293, -5.048, -4.446], [-3.776, -0.007, -4.454], [-1.26, -0.01, -4.451], [-3.776, -2.513, -4.447], [-3.778, -5.041, -4.448], [-6.296, -7.542, -4.45], [-5.036, -10.071, -3.561], [-5.036, -7.553, -3.561], [-5.036, -5.036, -3.561], [-2.518, -10.071, -3.561], [-2.518, -7.553, -3.561], [-2.518, -5.036, -3.561], [-2.518, -2.518, -3.561], [-5.036, -2.518, -3.561], [-5.036, -8.812, -2.67], [-5.036, -6.294, -2.67], [-5.036, -3.777, -2.67], [-2.518, -8.812, -2.67], [-2.518, -6.294, -2.67], [-2.518, -3.777, -2.67], [-2.518, -1.259, -2.67], [-5.036, -1.259, -2.67], [-1.259, -1.259, -1.78], [-3.777, -8.812, -1.78], [-3.777, -6.294, -1.78], [-3.777, -1.259, -1.78], [-6.294, -8.812, -1.78], [-6.294, -6.294, -1.78], [-1.259, -3.777, -1.78], [-3.777, -3.777, -1.78], [-3.777, -10.071, -0.89], [-3.777, -7.553, -0.89], [-3.777, -5.036, -0.89], [-3.777, 0.0, -0.89], [-6.294, -7.553, -0.89], [-6.294, -5.036, -0.89], [-1.259, -2.518, -0.89], [-3.777, -2.518, -0.89], [-5.036, -2.518, 0.0], [-2.518, -10.071, 0.0], [-2.518, -7.553, 0.0], [-2.518, -2.518, 0.0], [-5.036, -10.071, 0.0], [-5.036, -7.553, 0.0], [-5.036, -5.036, 0.0], [-2.518, -5.036, 0.0], [-5.036, -1.259, 0.89], [-2.518, -8.812, 0.89], [-2.518, -6.294, 0.89], [-2.518, -1.259, 0.89], [-5.036, -8.812, 0.89], [-5.036, -6.294, 0.89], [-5.036, -3.777, 0.89], [-2.518, -3.777, 0.89], [-3.777, -3.777, 1.78], [-3.777, -1.259, 1.78], [-6.294, -8.812, 1.78], [-1.259, -3.777, 1.78], [-1.259, -1.259, 1.78], [-3.777, -8.812, 1.78], [-3.777, -6.294, 1.78], [-6.294, -6.294, 1.78], [-3.777, -2.518, 2.67], [-6.294, -10.071, 2.67], [-6.294, -7.553, 2.67], [-1.259, -2.518, 2.67], [-3.777, -10.071, 2.67], [-3.777, -7.553, 2.67], [-3.777, -5.036, 2.67], [-1.259, -5.036, 2.67], [-2.518, -5.036, 3.561], [-2.518, -2.518, 3.561], [-5.036, -10.071, 3.561], [-5.036, -5.036, 3.561], [-5.036, -2.518, 3.561], [-2.518, -10.071, 3.561], [-2.518, -7.553, 3.561], [-5.036, -7.553, 3.561], [-2.516, -3.791, 4.451], [-2.516, -8.826, 4.449], [-5.03, -3.792, 4.448], [-2.514, -1.246, 4.446], [-5.031, -1.245, 4.449], [-2.515, -6.279, 4.447], [-5.031, -8.826, 4.448], [-5.038, -6.28, 4.449], [-3.775, -3.783, 5.339], [-3.776, -6.288, 5.333], [-1.254, -3.789, 5.335], [-3.771, -1.242, 5.34], [-1.257, -1.248, 5.337], [-6.29, -8.829, 5.339], [-3.774, -8.827, 5.341], [-6.296, -6.287, 5.34], [-1.253, -2.519, 6.177], [-3.77, -2.512, 6.179], [-3.777, -7.553, 6.178], [-6.287, -7.557, 6.177], [-3.777, -5.038, 6.267], [-1.262, -5.038, 6.274], [-1.252, -0.005, 6.282], [-3.773, -0.001, 6.286], [-5.032, -2.515, 7.027], [-2.51, -2.517, 7.026], [-2.514, -7.552, 7.021], [-5.033, -7.554, 7.03], [-5.036, -5.03, 7.198], [-2.523, -5.042, 7.202], [-2.51, -0.001, 7.207], [0.003, 0.001, 7.213], [-5.035, -3.681, 8.018], [-5.03, -1.355, 8.02], [-2.51, -3.686, 8.012], [-2.521, -6.392, 8.018], [-2.515, -8.711, 8.016], [-2.514, -1.355, 8.019], [-5.041, -6.38, 8.014], [-5.025, -8.72, 8.02], [-1.257, -3.321, 8.824], [-3.771, -3.33, 8.813], [-3.772, -1.716, 8.824], [-6.296, -6.746, 8.821], [-3.784, -6.745, 8.818], [-1.253, -1.706, 8.827], [-3.768, -8.358, 8.828], [-6.288, -8.362, 8.818], [-6.298, -6.253, 9.819], [-1.256, -3.81, 9.824], [-3.772, -3.772, 9.814], [-1.254, -1.252, 9.826], [-3.769, -1.268, 9.829], [-6.288, -8.812, 9.822], [-3.783, -6.312, 9.826], [-3.767, -8.784, 9.839], [-6.272, -6.982, 12.22], [-1.231, -3.302, 12.281], [-2.558, -9.259, 12.461], [-4.95, -9.258, 12.462], [-3.748, -1.466, 12.846], [-3.748, -4.849, 12.898], [-3.749, -7.454, 14.114], [-1.23, -0.727, 14.25], [-2.485, -3.13, 14.503], [-5.008, -3.131, 14.503], [-6.265, -5.556, 14.718], [-6.269, -8.865, 14.791], [-3.747, -1.386, 16.221], [-3.748, -4.827, 16.265], [-5.017, -7.158, 16.566], [-2.474, -7.157, 16.568], [-3.747, -9.503, 16.866], [-1.228, -2.804, 16.922], [-6.265, -5.45, 18.29], [-6.265, -8.818, 18.34], [-5.014, -1.091, 18.646], [-2.473, -1.09, 18.646], [-3.746, -3.425, 18.935], [-3.749, -6.871, 18.996]]}, "structure_relaxed_in_r2scan": {"lattice_angstrom": [[-5.035, 0.0, 0.0], [-2.518, -10.071, 0.0], [0.109, -2.716, 34.65]], "species": ["Hf", "Hf", "Ni", "Ni", "Hf", "Hf", "Hf", "Hf", "Ni", "Ni", "Hf", "Hf", "H", "H", "H", "H", "H", "H", "H", "H", "C", "C", "C", "C", "C", "C", "C", "C", "C", "C", "C", "C", "C", "C", "C", "C", "C", "C", "C", "C", "C", "C", "C", "C", "C", "C", "C", "C", "C", "C", "C", "C", "C", "C", "C", "C", "C", "C", "C", "C", "C", "C", "C", "C", "C", "C", "C", "C", "C", "C", "C", "C", "C", "C", "C", "C", "C", "C", "C", "C", "C", "C", "C", "C", "C", "C", "C", "C", "C", "C", "C", "C", "C", "C", "C", "C", "C", "C", "C", "C", "C", "C", "C", "C", "C", "C", "C", "C", "C", "C", "C", "C", "C", "C", "C", "C", "C", "C", "C", "C", "C", "C", "C", "C", "C", "C", "C", "C", "C", "C", "C", "C", "C", "C", "C", "C", "C", "C", "C", "C", "C", "C", "C", "C", "C", "C", "C", "C", "C", "C", "C", "C", "C", "C", "C", "C", "C", "C", "C", "C", "C", "C", "C", "C", "C", "C", "C", "C", "C", "C", "C", "C", "C", "C", "C", "C", "C", "C", "C", "C", "H", "H", "H", "H", "H", "H", "H", "H", "Hf", "Hf", "Ni", "Ni", "Hf", "Hf", "Hf", "Hf", "Ni", "Ni", "Hf", "Hf", "Hf", "Hf", "Ni", "Ni", "Hf", "Hf", "Hf", "Hf", "Ni", "Ni", "Hf", "Hf"], "cartesian_positions_angstrom": [[-3.855, -6.854, -14.139], [-3.858, -10.073, -13.934], [-5.104, -2.48, -13.832], [-2.602, -2.48, -13.831], [-6.372, -4.948, -13.588], [-6.374, -8.207, -13.426], [-3.856, -0.748, -12.189], [-3.853, -4.166, -12.235], [-2.5, -6.383, -11.725], [-5.202, -6.383, -11.727], [-1.334, -2.284, -11.68], [-3.855, -8.552, -11.526], [-6.295, -5.012, -8.951], [-6.299, -10.056, -8.952], [-3.776, -5.018, -8.948], [-3.779, -2.546, -8.948], [-1.257, -2.535, -8.947], [-3.774, -7.546, -8.935], [-6.293, -7.578, -8.944], [-1.26, -0.002, -8.948], [-1.259, -4.594, -7.941], [-3.777, -4.592, -7.938], [-6.298, -9.625, -7.942], [-3.778, -2.97, -7.937], [-3.775, -8.002, -7.93], [-6.293, -8.003, -7.935], [-3.779, -9.626, -7.94], [-1.26, -2.972, -7.932], [-5.036, -4.945, -7.129], [-2.517, -4.944, -7.13], [-2.52, -9.986, -7.135], [-2.515, -7.642, -7.128], [-5.04, -9.985, -7.136], [-5.035, -2.612, -7.129], [-2.52, -2.612, -7.129], [-5.036, -7.641, -7.129], [-2.517, -6.294, -6.32], [-5.034, -6.294, -6.319], [-2.517, -1.26, -6.321], [-5.035, -1.261, -6.32], [-5.036, -3.78, -6.136], [-2.516, -3.779, -6.137], [-2.518, -8.815, -6.145], [-5.035, -8.815, -6.145], [-3.775, -6.289, -5.392], [-3.776, -1.264, -5.392], [-6.293, -6.29, -5.392], [-1.258, -1.266, -5.391], [-1.259, -3.778, -5.287], [-3.776, -3.776, -5.289], [-6.294, -8.812, -5.296], [-3.777, -8.812, -5.294], [-1.259, -2.511, -4.446], [-3.776, -7.542, -4.453], [-6.294, -5.046, -4.446], [-3.776, -0.01, -4.454], [-1.259, -0.012, -4.454], [-3.776, -2.51, -4.446], [-3.777, -5.044, -4.447], [-6.295, -7.542, -4.453], [-5.036, -10.071, -3.561], [-5.036, -7.553, -3.561], [-5.036, -5.036, -3.561], [-2.518, -10.071, -3.561], [-2.518, -7.553, -3.561], [-2.518, -5.036, -3.561], [-2.518, -2.518, -3.561], [-5.036, -2.518, -3.561], [-5.036, -8.812, -2.67], [-5.036, -6.294, -2.67], [-5.036, -3.777, -2.67], [-2.518, -8.812, -2.67], [-2.518, -6.294, -2.67], [-2.518, -3.777, -2.67], [-2.518, -1.259, -2.67], [-5.036, -1.259, -2.67], [-1.259, -1.259, -1.78], [-3.777, -8.812, -1.78], [-3.777, -6.294, -1.78], [-3.777, -1.259, -1.78], [-6.294, -8.812, -1.78], [-6.294, -6.294, -1.78], [-1.259, -3.777, -1.78], [-3.777, -3.777, -1.78], [-3.777, -10.071, -0.89], [-3.777, -7.553, -0.89], [-3.777, -5.036, -0.89], [-3.777, 0.0, -0.89], [-6.294, -7.553, -0.89], [-6.294, -5.036, -0.89], [-1.259, -2.518, -0.89], [-3.777, -2.518, -0.89], [-5.036, -2.518, 0.0], [-2.518, -10.071, 0.0], [-2.518, -7.553, 0.0], [-2.518, -2.518, 0.0], [-5.036, -10.071, 0.0], [-5.036, -7.553, 0.0], [-5.036, -5.036, 0.0], [-2.518, -5.036, 0.0], [-5.036, -1.259, 0.89], [-2.518, -8.812, 0.89], [-2.518, -6.294, 0.89], [-2.518, -1.259, 0.89], [-5.036, -8.812, 0.89], [-5.036, -6.294, 0.89], [-5.036, -3.777, 0.89], [-2.518, -3.777, 0.89], [-3.777, -3.777, 1.78], [-3.777, -1.259, 1.78], [-6.294, -8.812, 1.78], [-1.259, -3.777, 1.78], [-1.259, -1.259, 1.78], [-3.777, -8.812, 1.78], [-3.777, -6.294, 1.78], [-6.294, -6.294, 1.78], [-3.777, -2.518, 2.67], [-6.294, -10.071, 2.67], [-6.294, -7.553, 2.67], [-1.259, -2.518, 2.67], [-3.777, -10.071, 2.67], [-3.777, -7.553, 2.67], [-3.777, -5.036, 2.67], [-1.259, -5.036, 2.67], [-2.518, -5.036, 3.561], [-2.518, -2.518, 3.561], [-5.036, -10.071, 3.561], [-5.036, -5.036, 3.561], [-5.036, -2.518, 3.561], [-2.518, -10.071, 3.561], [-2.518, -7.553, 3.561], [-5.036, -7.553, 3.561], [-2.517, -3.79, 4.45], [-2.518, -8.826, 4.449], [-5.036, -3.791, 4.449], [-2.516, -1.245, 4.449], [-5.036, -1.245, 4.45], [-2.517, -6.28, 4.45], [-5.034, -8.826, 4.448], [-5.035, -6.28, 4.451], [-3.777, -3.79, 5.338], [-3.776, -6.284, 5.341], [-1.258, -3.79, 5.338], [-3.776, -1.246, 5.337], [-1.258, -1.246, 5.34], [-6.293, -8.826, 5.336], [-3.776, -8.828, 5.338], [-6.294, -6.28, 5.341], [-1.26, -2.519, 6.179], [-3.776, -2.517, 6.178], [-3.777, -7.556, 6.18], [-6.293, -7.554, 6.176], [-3.776, -5.037, 6.284], [-1.26, -5.034, 6.285], [-1.258, -0.0, 6.285], [-3.776, -0.001, 6.282], [-5.036, -2.518, 7.027], [-2.518, -2.518, 7.029], [-2.516, -7.551, 7.026], [-5.037, -7.552, 7.028], [-5.037, -5.035, 7.211], [-2.519, -5.038, 7.213], [-2.518, -0.004, 7.209], [0.003, -0.002, 7.21], [-5.037, -3.686, 8.021], [-5.033, -1.35, 8.019], [-2.52, -3.688, 8.021], [-2.519, -6.386, 8.024], [-2.516, -8.722, 8.013], [-2.517, -1.351, 8.02], [-5.032, -6.383, 8.023], [-5.035, -8.724, 8.014], [-1.261, -3.325, 8.826], [-3.779, -3.331, 8.827], [-3.776, -1.71, 8.826], [-6.293, -6.74, 8.827], [-3.777, -6.742, 8.833], [-1.256, -1.703, 8.829], [-3.775, -8.363, 8.819], [-6.294, -8.362, 8.819], [-6.294, -6.276, 9.833], [-1.262, -3.782, 9.834], [-3.778, -3.753, 9.839], [-1.256, -1.269, 9.835], [-3.776, -1.283, 9.836], [-6.295, -8.803, 9.826], [-3.776, -6.322, 9.848], [-3.775, -8.78, 9.833], [-6.265, -7.111, 12.348], [-1.234, -3.291, 12.485], [-2.586, -9.275, 12.548], [-4.919, -9.276, 12.55], [-3.75, -1.419, 13.06], [-3.747, -4.832, 13.012], [-3.747, -7.446, 14.246], [-1.232, -0.635, 14.408], [-2.497, -3.105, 14.648], [-5.004, -3.105, 14.647], [-6.264, -5.579, 14.748], [-6.267, -8.802, 14.96], [-3.749, -1.315, 16.314], [-3.745, -4.82, 16.336], [-5.016, -7.114, 16.713], [-2.474, -7.114, 16.716], [-3.747, -9.452, 17.0], [-1.232, -2.788, 17.029], [-6.263, -5.507, 18.437], [-6.265, -8.916, 18.469], [-5.021, -1.183, 18.751], [-2.479, -1.182, 18.753], [-3.75, -3.479, 19.128], [-3.746, -6.985, 19.152]]}}], "run_times": ["structure search with the learned potential PET-MAD, 2 runs (212 to 218 atoms): 1,013 to 1,448 s each on 16 vCPUs (AMD EPYC, Intel Xeon).", "r²SCAN relaxation in our DFT code, 2 runs (212 to 218 atoms): 554 to 620 s each on 16 vCPUs (Intel Xeon).", "r²SCAN single point in our DFT code, 2 runs (212 to 218 atoms): 1,713 to 1,918 s each on 16 vCPUs (Intel Xeon)."]}